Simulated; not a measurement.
{"formula": "K2BaOsO5", "space_group": "Immm", "property": "Mössbauer parameters", "of": {"nucleus": "189Os"}, "method": {"name": "r²SCAN", "program": "dft", "known_error": "These runs use the DFT code's usual PAW data, as the ground state did."}, "notes": ["The parameters are for atoms at rest. Velocities are for the γ ray of 36.2 keV. The coupling is eQVzz, for the ground level's tabulated quadrupole moment Q of +860 mb (Stone, IAEA, INDC(NDS)-0833, 2021).", "The hyperfine field rests on the calculated magnetic order, leaves out its orbital and dipolar parts, which can be as large, and isn't given as a value. It has hardly been tested at this nucleus, and may be several times off.", "The isomer shift is against a source of ¹⁸⁹Ir, from the density at the nucleus by a straight line that is fitted to the measured shifts of 5 sites. So few sites, none of them in an alloy, make the known error itself unsure, and three of them are complex ions, which we calculated in salts of our own choice. We haven't compared this nucleus's calculated couplings with measured ones.", "Spin–orbit coupling is left out, which can move the gradients at and beside Os. In our tests it moved some heavy elements' by next to nothing, and Bi's in Bi₂Se₃ by over half.", "The gradients are those of the magnetic state, whose order, uneven filling of the orbitals or slight distortion can give a site a gradient or an asymmetry that the structure's symmetry forbids.", "The gradient at Os depends on how its open d shell is filled, which spin–orbit coupling, left out here, can change. In our tests on four salts of Fe with nearly degenerate d orbitals, the splittings were mostly 1.6 to 3 times too large.", "The remaining notes are on the crystal's structure and ground state.", "The magnetic orders were compared without spin–orbit coupling, which is strong on Os, and can change which is lowest.", "r²SCAN can choose the wrong magnetic order, or give one to a crystal that really has none."], "caution": "The crystal's structure or ground state is in some doubt; see the notes after the results.", "structure": {"cell": {"a": 3.883, "b": 5.896, "c": 12.534}, "sites": [["K", "4i", 0, 0, 0.2812], ["Ba", "2b", 0, 0.5, 0.5], ["Os", "2d", 0.5, 0, 0.5], ["O", "2c", 0.5, 0.5, 0], ["O", "8l", 0, 0.2688, 0.1069]], "relaxed_in": "r²SCAN", "starting_structure": "a calculated one from the Alexandria database"}, "values": {"sites": {"Os": {"isomer_shift_mm_per_s": -0.82, "quadrupole_coupling_mm_per_s": -1.12, "Vzz_1e21_V_per_m2": -1.58, "asymmetry": 0.59, "Vzz_axis": "along b", "contact_hyperfine_field_T": null}}}, "ground_state": {"method": "r²SCAN", "program": "dft", "energy_above_hull_meV_per_atom": 0, "magnetic_order": "antiferromagnetic"}, "notes_on_the_results": {"notes": ["At Os the calculation gives a contact hyperfine field of size 61.4 T.", "By Löwdin's projections in the DFT code, Os's d orbitals hold 5.64 electrons, and dxy + dx²−y² − (dxz + dyz)/2 − dz² is +0.17, with z along the axis of Vzz. These counts move charge from anions to cations, so they compare only between sites with like neighbours, and to about 0.03 electron. A positive imbalance makes Vzz more positive, but uneven p orbitals, which aren't counted, often outweigh it.", "The remaining notes are on the crystal's structure and ground state.", "Without a U, the gap in r²SCAN of a compound with moments on an open d shell can be several times too narrow."]}, "run_times": {"this_property": ["r²SCAN single point with electric field gradients (18 atoms, 135 k-points, spin-polarised): 1.8 min on 4 vCPUs (Intel Xeon).", "r²SCAN single point (18 atoms, 135 k-points, spin-polarised): 15 s on 16 vCPUs (Intel Xeon).", "Together these used 11 vCPU-minutes."]}}